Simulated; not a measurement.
{"formula": "CuNbO3", "space_group": "P2_1/c", "property": "point defect", "of": {"defect": "Cl on O's site", "site": ["O", "4e", 0.247, 0.6215, 0.0056]}, "method": {"name": "r²SCAN supercell at one k-point, searched from several starting structures in PBEsol, relaxed in VASP, given its energies by single points in our DFT code, corrected for its size, and set against HSE06's band edges", "program": "VASP 6.6.1 for the supercells' structures, with our DFT code for their energies, our DFT code for the band edges and the permittivity, and pydefect 0.10.1 for the correction", "known_error": "Twenty donors' levels were 0.15 eV from measured ones on average, but the seven deeper than 0.1 eV were 0.4 off and the worst 1.4; formation energies were 0.5 eV off for Schottky and Frenkel pairs, nearly all in halides, and a like calculation of neutral oxygen vacancies was 0.8 eV off. All those tests but the oxygen vacancies' had VASP's energies for the supercells, and not our DFT code's. The cells weren't relaxed again in our DFT code, which would usually change the energies only slightly."}, "notes": ["Only the nearest neighbours are listed, so longer bonds may be left out.", "The remaining notes are on the crystal's structure and ground state.", "A real form can lie above another if it is made at high pressure or temperature. DFT can also misrank two forms, as r²SCAN puts rutile above anatase, and hcp Co above bcc.", "r²SCAN binds monovalent Cu in oxides too weakly against divalent Cu and the metal, by about 0.1 eV for each Cu atom in our test against measurement. So it makes Cu₂O unstable against CuO and Cu, though the real one is stable.", "r²SCAN puts Cu's and Ag's filled d levels too high, so such a compound's gap is typically 0.8 to 1.5 eV too narrow, and can close."], "caution": "Some of these results are doubtful; see the notes after them.", "values": {"host_band_gap_eV": 1.82, "stable_charges": [1, 0], "further_charges_may_be_stable": true, "transition_levels": [{"charges": "+1/0", "above_valence_band_eV": 1.81, "below_conduction_band_eV": 0.01, "kind": "shallow donor"}], "formation_energy_with_fermi_level_at_valence_band_top_eV": {"+1": 0.74, "0": 2.55}, "formation_energy_with_fermi_level_in_mid_gap_eV": 1.65, "growth_for_these_energies": {"favours_the_defect": "most", "chemical_potentials_from_elements_at_0_K_eV": {"Cl": -1.2, "O": -1.54}, "in_equilibrium_with": ["the phases into which the crystal would decompose, in its place", "Cl₂ gas at 1000 K and 1 bar", "elemental Cu", "solid CuO from the Materials Project"]}}, "structure": {"cell": {"a": 5.65, "b": 5.115, "c": 7.685, "beta": 95.35}, "sites": [["Cu", "4e", 0.2403, 0.2303, 0.0025], ["Nb", "4e", 0.2584, 0.732, 0.2815], ["O", "4e", 0.0527, 0.0646, 0.8079], ["O", "4e", 0.247, 0.6215, 0.0056], ["O", "4e", 0.437, 0.0549, 0.1917]], "relaxed_in": "r²SCAN", "starting_structure": "a measured one from the Crystallography Open Database"}, "ground_state": {"method": "r²SCAN", "program": "our DFT code", "energy_above_hull_meV_per_atom": 73, "magnetic_order": "none"}, "notes_on_the_results": {"notes": ["Charges from +1 to −1 were calculated, in a supercell of 80 atoms whose images lie 10.2 Å apart. There, at one mean-value k-point, away from Γ, VASP relaxed twelve defect structures with PBEsol, and then, with r²SCAN, the best at each charge that the defect held. A relaxation stops, often at its first step in the second functional, once it is predicted to gain under 4 meV more in the first or 8 meV in the second, and that gain is counted. One that runs out of steps may have up to 50 meV left. The size correction (after Kumagai and Oba) uses a static permittivity of 35 to 54 by axis. Of three sites it is on the one that is lowest at a charge of +1, by 0.24 and 0.31 eV in PBEsol. Its other charges were started only there, and on another site its levels may differ. Of the six sites that O has, only three were calculated.", "Aligned by the mean electrostatic potential, HSE06's valence-band top lies 0.89 eV below r²SCAN's, and its conduction-band bottom 0.12 eV above r²SCAN's, whose gap is 0.82 eV with the supercell's settings. Unless it is said below, a deep level stays put while those edges move, so its depth changes by that edge's shift.", "The formation energies and levels are from single points in our DFT code with r²SCAN, at the same k-point, on the structures that VASP relaxed: the perfect cell's and the defect's at a charge of +1. The elements' energies are our DFT code's too, as the chemical potentials are. The structures, the spins, the orbitals that decide which states count and the band masses are VASP's. So are r²SCAN's own gap and band edges above.", "The level (+1/0) is shallow: no deeper state of its electron was found by a search that began in PBEsol, and a hydrogen-like model with a calculated band mass of 1.3 free-electron masses binds it by under 0.01 eV.", "At a charge of +1, it has 1 Cu at 2.20 Å and 2 Nb at 2.46 to 2.51 Å, where O had 2 Nb at 1.89 to 2.19 Å and 1 Cu at 2.00 Å.", "These energies put the crystal 73 meV per atom above its competing phases of other formulas, so it is taken as level with them, which narrows the chemical potentials' range or fixes them.", "At a charge of −1 the extra electrons spread widely from each of the search's usual starting structures that settled in PBEsol, whose conduction band lies too low. So four distorted starting structures were relaxed again at a k-point where that band lies 0.22 eV higher. None gave a settled structure with those electrons localised in the gap. A DX centre isn't ruled out.", "Cl₂ and O₂ are taken as no richer than at 1000 K and 1 bar, and all else is at 0 K. No growth is in equilibrium with so unstable a crystal. Its own atoms' chemical potentials are on average 0.07 eV higher than those that are used, and one element's may be many times that, which would shift the formation energies, but not the levels.", "The remaining notes are on the crystal's structure and ground state.", "The crystal's relaxation began in space group Pc with 20 atoms in the primitive cell, and ended within 0.03 Å of the higher symmetry of space group P2_1/c.", "Another structure of this formula, a measured one (COD 1530352) in space group C2/m, lies 41 meV per atom below the crystal."]}, "run_times": {"this_property": ["Our DFT code, r²SCAN single point (20 atoms, 48 k-points): 16 s on 4 vCPUs (Intel Xeon).", "Our DFT code, r²SCAN single point (20 atoms, 168 k-points): 8 s on 16 vCPUs (AMD EPYC).", "Our DFT code, HSE06 single point with band energies (20 atoms, 72 k-points, bands at 4 k-points): 2.9 min on 16 vCPUs (Intel Xeon).", "Our DFT code, r²SCAN single point with band energies (20 atoms, 80 k-points, bands at 4 k-points): 19 s on 4 vCPUs (Intel Xeon).", "Our DFT code, r²SCAN DFPT Γ-point phonons, permittivity and Born charges with their ground state (20 atoms, 96 k-points, further k-points of its own for the field's response): 1.9 min on 16 vCPUs (AMD EPYC).", "pydefect, finite-size charge corrections, 12 runs: 2 to 4 s each on 4 vCPUs (AMD EPYC), summing to 36 s.", "Our DFT code, r²SCAN single point, 2 runs (80 atoms, 1 k-point): 22 s (charged cell) and 52 s on 4 vCPUs (Intel Xeon).", "Its runs, timed or not, include those on the perfect crystal, and any on an element, but not those behind its hull of competing phases."]}}